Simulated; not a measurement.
{"formula": "Ca8IrPt2", "space_group": "Cm", "property": "orbital make-up of the electronic states", "method": {"name": "r²SCAN, with Löwdin's projections of the states", "program": "our DFT code", "known_error": "In our tests on 61 crystals, our DFT code and VASP agreed within 0.05 eV on a centre and 1 point on a share nine times in ten, but another choice of orbitals often changes a share by 10 to 60% of itself, and typically moves a centre by 0.1 eV, or by 0.3 for an early metal's d and 0.7 for a metal's p."}, "notes": ["Our DFT code projects the states on free atoms' orbitals, made orthogonal by Löwdin's method, and our own script averages over energy, so counts and shares are approximate.", "A shell's centre is the mean energy of the middle 80% of its filled states, over all its element's atoms, and its marks are the means around their 10% and 90% points. Its count includes its share of the bonds, so a formally empty shell has one too.", "Energies are from the Fermi level, and states are counted down to −12 eV. A shell may have gaps between its marks, so its centre is a mean and needn't be a level. Weight in a distant band can pull a mark far out, and the centre too.", "Densities of states are of both spins, and are converged to about 5%, except beside narrow peaks and in dips. Those at the Fermi level are averaged over about 0.1 eV, so beside a steep edge they take in its tail.", "The empty d shell of Ca is projected on for the shares, and not for the counts.", "The d shell of Ca is wide enough to take in part of the neighbours' states, so its weight at the Fermi level can be too high.", "These states are calculated without spin–orbit coupling, which would split Ir 5d and Pt 5d."], "caution": "Some of these results are doubtful; see the notes after them.", "structure": {"cell": {"a": 8.601, "b": 12.784, "c": 6.304, "beta": 110.08}, "sites": [["Ca", "2a", 0, 0, 0], ["Ca", "2a", 0.2999, 0, 0.6164], ["Ca", "4b", 0.1369, 0.2957, 0.7843], ["Ca", "4b", 0.352, 0.37, 0.3775], ["Ca", "4b", 0.4415, 0.1342, 0.1775], ["Ir", "2a", 0.6407, 0, 0.9973], ["Pt", "4b", 0.1608, 0.1839, 0.3235]], "relaxed_in": "r²SCAN", "starting_structure": "a calculated one from the Alexandria database"}, "values": {"filled_shells": {"Ir 5d": {"electrons_per_atom": 8.9, "centre_eV": -1.92, "lower_mark_eV": -2.1, "upper_mark_eV": -1.5}, "Pt 5d": {"electrons_per_atom": 9.5, "centre_eV": -2.98, "lower_mark_eV": -3.3, "upper_mark_eV": -2.7}}, "states_at_the_fermi_level_per_eV_per_atom": 0.42, "mean_states_per_eV_per_atom_in_ranges_from_the_fermi_level": {"−1.5 to 0 eV": 0.47, "−0.3 to 0 eV": 0.53, "0 to 0.3 eV": 0.42, "0 to 1.5 eV": 0.78}, "shares_at_the_fermi_level_percent": {"Ca 3d": 53, "Ir 5d": 5, "Pt 5d": 3, "the rest": 40}, "states_at_the_fermi_level_per_eV_per_atom_of_its_element": {"Ca 3d": 0.31, "Ir 5d": 0.21, "Pt 5d": 0.06}}, "ground_state": {"method": "r²SCAN", "program": "our DFT code", "energy_above_hull_meV_per_atom": 82, "magnetic_order": "none"}, "notes_on_the_results": {"notes": ["Within 1.5 eV of the Fermi level the density of states, per eV and atom and averaged over about 0.1 eV, is highest (1.22) at the upper end of that range. Within 1.5 eV of the Fermi level it is lowest (0.33) at −0.60 eV.", "The rest of the states lies in shells that aren't named, such as most elements' outer s, or in no orbital, as between the atoms. At the Fermi level it is so large that the named shells are a poor description. Most metals' empty p shells aren't projected on, so their neighbours' counts and shares take in part of that weight."]}, "run_times": {"this_property": ["Our DFT code, r²SCAN single point with density of states, 2 runs (11 atoms, 150 k-points, 1,100-point k-mesh for the density of states): 69 to 87 s each on 16 vCPUs (AMD EPYC).", "Of these, the runs added for the analysis of the shells (methods run: r²SCAN) used 23 vCPU-minutes.", "Of these, the runs added for the analysis of the Fermi level (methods run: r²SCAN) used 18 vCPU-minutes.", "A calculation may also rest on runs that weren't added for it."]}}